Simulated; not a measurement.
{"formula": "Cs2PtCl4", "space_group": "P4/mmm", "property": "phonon spectrum", "method": {"name": "harmonic phonons by finite displacements in r²SCAN+rVV10", "program": "The DFT code for the forces and phonopy 4.13 for the interpolation, with our own scripts for the force constants and sums", "known_error": "In our tests of r²SCAN on insulators without moments, the highest optical frequency at Γ, without any longitudinal shift, was typically 1.3% from the measured one (91 crystals) and the entropy at 298 K 1.2% (62), with nine in ten within about 6 and 4%, but one soft polar mode was 30% too low."}, "notes": ["The force constants are from frozen waves at 7 distinct wavevectors, on a superlattice that is at least 17 Å across.", "The LO–TO splitting is from Born charges and ε∞ found by perturbation theory with r²SCAN.", "The sums over the modes are given whether or not the crystal survives to each temperature, and leave out anharmonicity and thermal expansion.", "An instability between the calculated wavevectors could be missed, as could a weak one to a uniform strain.", "The Debye temperature is that of a Debye spectrum with the same mean frequency, and can lie far from the usual one, which rests on the sound waves.", "The dispersion's lines are in the reciprocal axes of the conventional cell, and run from Γ up to the wave that doubles the primitive cell. A point with * is interpolated, which is least sure for the lowest branches, and can make a real mode imaginary. At ζ = 0 the longitudinal modes have their shift for that direction.", "The values leave out spin–orbit coupling.", "The remaining notes are on the crystal's structure and ground state.", "In our tests on compounds of Rh, Ir, Pd, Pt or Au with oxygen or a halogen, the gap in r²SCAN+rVV10 was typically 30 to 50% narrower than HSE06's, which may itself be too wide.", "With spin–orbit coupling a gap in r²SCAN+rVV10 is usually too narrow, so it needn't be nearer the real one than the gap without."], "structure": {"cell": {"a": 7.274, "c": 4.703}, "sites": [["Cs", "2e", 0, 0.5, 0.5], ["Pt", "1a", 0, 0, 0], ["Cl", "4j", 0.2251, 0.2251, 0]], "relaxed_in": "r²SCAN+rVV10", "starting_structure": "a calculated one from the Materials Project"}, "values": {"has_imaginary_modes": false, "highest_frequency_cm-1": 324, "optical_frequencies_at_gamma_cm-1": [57, 57, 65, 65, 66, 75, 100, 100, 108, 132, 161, 186, 186, 191, 301, 306, 306, 324], "frequencies_at_zone_boundary_cm-1": {"M": [11, 42, 42, 45, 51, 51, 53, 64, 75, 108, 108, 118, 134, 159, 185, 188, 188, 304, 307, 307, 322], "A": [16, 39, 39, 41, 48, 55, 70, 76, 76, 108, 108, 112, 138, 160, 185, 185, 185, 304, 304, 304, 322], "Z": [21, 21, 42, 42, 52, 52, 58, 62, 89, 105, 110, 110, 136, 165, 186, 186, 188, 301, 306, 306, 323], "X": [26, 34, 37, 41, 43, 64, 65, 65, 72, 98, 109, 114, 133, 160, 185, 189, 191, 301, 302, 317, 323], "R": [38, 40, 41, 41, 42, 44, 66, 75, 76, 108, 109, 110, 137, 162, 184, 186, 187, 301, 302, 310, 322]}, "dispersion_cm-1": {"(ζ, 0, 0)": {"ζ = 0": [0, 0, 0, 57, 59, 65, 66, 75, 79, 100, 100, 108, 132, 161, 186, 188, 191, 301, 306, 316, 324], "ζ = 1/8*": [8, 9, 13, 56, 59, 64, 64, 74, 78, 100, 102, 109, 132, 161, 185, 188, 191, 301, 306, 316, 324], "ζ = 1/4*": [15, 19, 25, 51, 58, 60, 64, 72, 75, 99, 105, 111, 133, 161, 185, 188, 191, 301, 305, 317, 323], "ζ = 3/8*": [22, 28, 34, 45, 49, 62, 64, 70, 72, 98, 108, 113, 133, 160, 185, 188, 191, 301, 303, 317, 323], "ζ = 1/2": [26, 34, 37, 41, 43, 64, 65, 65, 72, 98, 109, 114, 133, 160, 185, 189, 191, 301, 302, 317, 323]}, "(ζ, ζ, 0)": {"ζ = 0": [0, 0, 0, 57, 59, 65, 66, 75, 79, 100, 100, 108, 132, 161, 186, 188, 191, 301, 306, 316, 324], "ζ = 1/8*": [12, 13, 18, 54, 60, 62, 62, 72, 78, 101, 101, 110, 132, 161, 185, 188, 191, 301, 306, 316, 324], "ζ = 1/4*": [19, 25, 34, 47, 54, 58, 62, 66, 76, 105, 105, 114, 133, 160, 185, 188, 190, 301, 307, 313, 323], "ζ = 3/8*": [17, 36, 44, 46, 46, 54, 58, 64, 75, 107, 107, 117, 134, 159, 185, 188, 188, 303, 307, 309, 323], "ζ = 1/2": [11, 42, 42, 45, 51, 51, 53, 64, 75, 108, 108, 118, 134, 159, 185, 188, 188, 304, 307, 307, 322]}, "(0, 0, ζ)": {"ζ = 0": [0, 0, 0, 57, 57, 65, 65, 66, 88, 100, 100, 108, 132, 174, 186, 186, 191, 301, 306, 306, 324], "ζ = 1/8*": [13, 13, 22, 55, 55, 61, 61, 66, 88, 102, 102, 108, 133, 173, 185, 185, 191, 301, 306, 306, 323], "ζ = 1/4*": [26, 26, 41, 44, 44, 58, 58, 65, 87, 106, 106, 107, 134, 170, 185, 185, 189, 302, 306, 306, 323], "ζ = 3/8*": [29, 29, 37, 37, 54, 55, 55, 63, 88, 106, 109, 109, 136, 166, 186, 186, 188, 301, 306, 306, 323], "ζ = 1/2": [21, 21, 42, 42, 52, 52, 58, 62, 89, 105, 110, 110, 136, 165, 186, 186, 188, 301, 306, 306, 323]}}, "density_of_states": {"bin_width_cm-1": 20, "percent_of_modes": [1, 11, 16, 13, 1, 14, 5, 1, 4, 14, 0, 0, 0, 0, 0, 14, 5]}, "mean_frequency_cm-1": 137, "mean_frequency_by_element_cm-1": {"Cs": 58, "Pt": 109, "Cl": 183}, "debye_temperature_of_the_mean_frequency_K": 262, "widest_gap_cm-1": 110, "branch_groups": [{"branches": 9, "range_cm-1": [0, 89], "kinetic_energy_percent": {"Cs": 61, "Pt": 24, "Cl": 15}}, {"branches": 3, "range_cm-1": [98, 118], "kinetic_energy_percent": {"Cl": 87, "Cs": 13}}, {"branches": 1, "range_cm-1": [132, 138], "kinetic_energy_percent": {"Cl": 98}}, {"branches": 1, "range_cm-1": [159, 174], "kinetic_energy_percent": {"Cl": 78, "Pt": 19}}, {"branches": 3, "range_cm-1": [184, 191], "kinetic_energy_percent": {"Cl": 95}}, {"branches": 4, "range_cm-1": [301, 324], "kinetic_energy_percent": {"Cl": 86, "Pt": 14}}], "zero_point_energy_meV_per_atom": 25.4, "vibrational_free_energy_meV_per_atom": {"50 K": 23, "100 K": 16, "200 K": -13, "298 K": -52, "600 K": -216, "1000 K": -494}, "vibrational_entropy_J_per_K_mol_atoms": {"50 K": 9.5, "100 K": 19.8, "200 K": 33.9, "298 K": 43.1, "600 K": 60.1, "1000 K": 72.7}, "isochoric_heat_capacity_J_per_K_mol_atoms": {"50 K": 11.8, "100 K": 17.9, "200 K": 22.4, "298 K": 23.7, "600 K": 24.6, "1000 K": 24.8}, "isochoric_specific_heat_at_298_K_J_per_g_K": 0.275, "mean_on_site_force_constant_N_per_m": {"Cs": 32, "Pt": 259, "Cl": 87}, "rms_displacement_along_one_axis_at_298_K_Å": {"Cs": 0.177, "Pt": 0.144, "Cl": 0.169}, "rms_displacement_along_one_axis_at_0_K_Å": {"Cs": 0.052, "Pt": 0.04, "Cl": 0.063}, "rms_displacement_by_axis_at_298_K_Å": {"Cs": {"c": 0.151, "perpendicular to c": 0.188}, "Pt": {"c": 0.143, "perpendicular to c": 0.145}, "Cl": {"c": 0.191, "perpendicular to c": 0.157}}}, "ground_state": {"method": "r²SCAN+rVV10", "program": "dft", "energy_above_hull_meV_per_atom": 45, "magnetic_order": "none"}, "notes_on_the_results": {"notes": ["The optical frequencies at Γ are without the shift of the longitudinal modes, which takes none above the highest.", "The zone's boundary is listed only where a wave doubles the cell. The softest mode there has 83% of its kinetic energy on Cs and 17% on Cl, and moves the atoms mostly perpendicular to c. Cs moves furthest.", "The remaining notes are on the crystal's structure and ground state.", "The crystal's relaxation began in space group Cmcm with 14 atoms in the primitive cell, and ended within 0.03 Å of the higher symmetry of space group P4/mmm."]}, "run_times": {"this_property": ["r²SCAN+rVV10 single point (7 atoms, 128 k-points): 12 s on 4 vCPUs (AMD EPYC).", "r²SCAN+rVV10 single point, 27 runs: from 7 s (7 atoms, 128 k-points) to 28 s (28 atoms, 32 k-points) on 16 vCPUs (AMD EPYC), summing to 7.1 min.", "r²SCAN DFPT permittivity and Born charges with their ground state (7 atoms, 72 k-points, further k-points of its own for the field's response): 21 s on 4 vCPUs (AMD EPYC).", "phonopy, phonon spectrum and thermal properties from given force constants (7 atoms): 2 s on 4 vCPUs (AMD EPYC).", "phonopy, phonon density of states from given force constants (7 atoms): 2 s on 4 vCPUs (AMD EPYC).", "phonopy, phonon dispersion from given force constants (7 atoms): 2 s on 4 vCPUs (AMD EPYC).", "Together these used 1.9 vCPU-hours."]}}